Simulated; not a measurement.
{"formula": "C18H20Cl6N2O2Pt", "space_group": "P-1", "property": "electric field gradients and quadrupole couplings", "method": {"name": "r²SCAN+rVV10", "program": "dft", "known_error": "In our tests on 74 crystals, 83 quadrupole couplings of various elements lay typically 10% from the measured ones, and within 25% four times in five, though small ones can be far off."}, "notes": ["The gradients are for atoms at rest. Vzz is the tensor's principal value of largest size. A coupling is the size of eQVzz/h, for the isotope's tabulated quadrupole moment Q (Stone, IAEA, INDC(NDS)-0833, 2021). A site's number counts its element's sites in the structure's order.", "Spin–orbit coupling is left out, which can move the gradients at and beside Pt. In our tests it moved some heavy elements' by next to nothing, and Bi's in Bi₂Se₃ by over half.", "Our tests had no ²H, and no ¹⁴N in a molecule. Where water or a CH₃, NH₃ or NH₄ group turns, a measured coupling is an average, and can be far smaller.", "The remaining notes are on the crystal's structure and ground state.", "In a crystal of molecules, the gap in r²SCAN+rVV10 was typically 35 to 45% narrower than by G₀W₀ in our tests.", "With spin–orbit coupling a gap in r²SCAN+rVV10 is usually too narrow, so it needn't be nearer the real one than the gap without."], "caution": "Some of these results are doubtful; see the notes after them.", "structure": {"cell": {"a": 7.037, "b": 7.994, "c": 10.629, "alpha": 80.38, "beta": 68.76, "gamma": 79.21}, "sites": [["N", "2i", 0.359, 0.4954, 0.2812], ["H", "2i", 0.1129, 0.4251, 0.7426], ["H", "2i", 0.1317, 0.1973, 0.6034], ["H", "2i", 0.1689, 0.7187, 0.7529], ["H", "2i", 0.2227, 0.1048, 0.3714], ["H", "2i", 0.3159, 0.9043, 0.5429], ["H", "2i", 0.2998, 0.3008, 0.9555], ["H", "2i", 0.3767, 0.3072, 0.1668], ["H", "2i", 0.4078, 0.8013, 0.3168], ["H", "2i", 0.4313, 0.573, 0.1922], ["H", "2i", 0.486, 0.8009, 0.0542], ["Pt", "1a", 0, 0, 0], ["C", "2i", 0.1753, 0.5085, 0.6505], ["C", "2i", 0.1956, 0.2812, 0.5115], ["C", "2i", 0.207, 0.6713, 0.6558], ["C", "2i", 0.2248, 0.4468, 0.524], ["C", "2i", 0.247, 0.2292, 0.3851], ["C", "2i", 0.2894, 0.7776, 0.5354], ["C", "2i", 0.3081, 0.5561, 0.4039], ["C", "2i", 0.3312, 0.3403, 0.2695], ["C", "2i", 0.34, 0.722, 0.4101], ["O", "2i", 0.4386, 0.3143, 0.9473], ["Cl", "2i", 0.0467, 0.7012, 0.0147], ["Cl", "2i", 0.1802, 0.9851, 0.1486], ["Cl", "2i", 0.3055, 1.0048, 0.8146]], "relaxed_in": "r²SCAN+rVV10", "starting_structure": "a measured one from the Crystallography Open Database"}, "values": {"sites": {"N": {"Vzz_1e21_V_per_m2": 2.45, "asymmetry": 0.21, "isotope": "14N", "quadrupole_coupling_size_MHz": 1.21, "highest_NQR_line_MHz": 0.975}, "H1": {"Vzz_1e21_V_per_m2": 2.72, "asymmetry": 0.06, "isotope": "2H", "quadrupole_coupling_size_MHz": 0.188, "highest_NQR_line_MHz": 0.144}, "H2": {"Vzz_1e21_V_per_m2": 2.7, "asymmetry": 0.05, "isotope": "2H", "quadrupole_coupling_size_MHz": 0.187, "highest_NQR_line_MHz": 0.143}, "H3": {"Vzz_1e21_V_per_m2": 2.77, "asymmetry": 0.05, "isotope": "2H", "quadrupole_coupling_size_MHz": 0.192, "highest_NQR_line_MHz": 0.146}, "H4": {"Vzz_1e21_V_per_m2": 2.88, "asymmetry": 0.06, "isotope": "2H", "quadrupole_coupling_size_MHz": 0.199, "highest_NQR_line_MHz": 0.152}, "H5": {"Vzz_1e21_V_per_m2": 2.87, "asymmetry": 0.04, "isotope": "2H", "quadrupole_coupling_size_MHz": 0.198, "highest_NQR_line_MHz": 0.151}, "H6": {"Vzz_1e21_V_per_m2": 3.87, "asymmetry": 0.11, "isotope": "2H", "quadrupole_coupling_size_MHz": 0.267, "highest_NQR_line_MHz": 0.208}, "H7": {"Vzz_1e21_V_per_m2": 2.59, "asymmetry": 0.07, "isotope": "2H", "quadrupole_coupling_size_MHz": 0.179, "highest_NQR_line_MHz": 0.137}, "H8": {"Vzz_1e21_V_per_m2": 2.8, "asymmetry": 0.09, "isotope": "2H", "quadrupole_coupling_size_MHz": 0.193, "highest_NQR_line_MHz": 0.149}, "H9": {"Vzz_1e21_V_per_m2": 1.99, "asymmetry": 0.19, "isotope": "2H", "quadrupole_coupling_size_MHz": 0.137, "highest_NQR_line_MHz": 0.11}, "H10": {"Vzz_1e21_V_per_m2": 3.93, "asymmetry": 0.1, "isotope": "2H", "quadrupole_coupling_size_MHz": 0.272, "highest_NQR_line_MHz": 0.21}, "Pt": {"Vzz_1e21_V_per_m2": null}, "C1": {"Vzz_1e21_V_per_m2": 3.24, "asymmetry": 0.33}, "C2": {"Vzz_1e21_V_per_m2": 4.29, "asymmetry": 0.14}, "C3": {"Vzz_1e21_V_per_m2": 3.58, "asymmetry": 0.21}, "C4": {"Vzz_1e21_V_per_m2": 2.72, "asymmetry": 0.29}, "C5": {"Vzz_1e21_V_per_m2": 2.74, "asymmetry": 0.25}, "C6": {"Vzz_1e21_V_per_m2": 3.42, "asymmetry": 0.06}, "C7": {"Vzz_1e21_V_per_m2": -2.89, "asymmetry": 0.38}, "C8": {"Vzz_1e21_V_per_m2": 3.95, "asymmetry": 0.92}, "C9": {"Vzz_1e21_V_per_m2": 2.68, "asymmetry": 0.39}, "O": {"Vzz_1e21_V_per_m2": -14.0, "asymmetry": 0.83, "isotope": "17O", "quadrupole_coupling_size_MHz": 8.67, "highest_NQR_line_MHz": 2.36}, "Cl1": {"Vzz_1e21_V_per_m2": 27.1, "asymmetry": 0.09, "Vzz_axis": "towards a neighbouring Pt", "isotope": "35Cl", "quadrupole_coupling_size_MHz": 53.5, "highest_NQR_line_MHz": 26.8}, "Cl2": {"Vzz_1e21_V_per_m2": 27.0, "asymmetry": 0.07, "Vzz_axis": "towards a neighbouring Pt", "isotope": "35Cl", "quadrupole_coupling_size_MHz": 53.4, "highest_NQR_line_MHz": 26.7}, "Cl3": {"Vzz_1e21_V_per_m2": 27.7, "asymmetry": 0.01, "Vzz_axis": "towards a neighbouring Pt", "isotope": "35Cl", "quadrupole_coupling_size_MHz": 54.7, "highest_NQR_line_MHz": 27.4}}}, "ground_state": {"method": "r²SCAN+rVV10", "program": "dft", "energy_above_hull_meV_per_atom": 150, "magnetic_order": "none"}, "notes_on_the_results": {"notes": ["In 10²¹ V/m², Vzz comes out as +1.37 (asymmetry 0.31) at Pt. That isn't given as a value, since it's what is left of large parts that cancel, on which our codes have disagreed.", "By Löwdin's projections, Cl1's p orbital along the axis of Vzz holds 1.52 electrons, and the two across it 1.95 each on average; Cl2's p orbital along the axis of Vzz holds 1.52 electrons, and the two across it 1.96 each on average; Cl3's p orbital along the axis of Vzz holds 1.52 electrons, and the two across it 1.97 each on average. These counts move charge from anions to cations, so they compare only between sites with like neighbours, and to about 0.03 electron. In our tests such counts followed large changes of a gradient, but not always those of about 10%.", "Where the asymmetry is near 1, Vzz's sign and axis say little."]}, "run_times": {"this_property": ["r²SCAN+rVV10 single point with electric field gradients (49 atoms, 90 k-points): 23 s on 16 vCPUs (AMD EPYC).", "r²SCAN+rVV10 single point (49 atoms, 90 k-points): 52 s on 16 vCPUs (Intel Xeon).", "Together these used 20 vCPU-minutes."]}}